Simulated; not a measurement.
{"formula": "ScHf5Fe4", "space_group": "P4/mmm", "property": "Bader charges", "method": {"name": "r²SCAN, with Bader's analysis of the density", "program": "our DFT code", "known_error": "In our tests on over 100 crystals, our DFT code's and VASP's mean charges of an element differed by 0.01 e in the median, and by about 0.3 e at most, in perchlorates, where our DFT code's match a calculation with all the electrons."}, "notes": ["Sites are numbered by element in the order of the structure's list, and are given only where an element's atoms differ by 0.05 e or more.", "A Bader charge is not an oxidation state: in a salt it's usually smaller, and in an alloy it also counts how the atoms share the space.", "Our own script averages the atoms' charges, and gives any maximum of the density on a bond between two like atoms of a non-metal or metalloid to those atoms.", "Electrons between the atoms, as in an electride, count as an atom's unless the density has a maximum there.", "The values leave out spin–orbit coupling.", "The remaining notes are on the crystal's structure and ground state.", "r²SCAN puts the magnetic metals Cr, Fe and Co too low in energy beside many of their compounds, so one that has been made can seem unstable, most of all where that element is among its competing phases.", "r²SCAN can give a metal moments that are too large, or that the real one lacks, and can choose the wrong order."], "caution": "The crystal's structure or ground state is in some doubt; see the notes after the results.", "values": {"mean_charges_e": {"Sc": 1.0, "Hf": 0.9, "Fe": -1.38}, "charges_of_unlike_sites_e": {"Hf1": 1.34, "Hf2": 0.29, "Hf3": 1.31}, "mean_basin_volumes_Å3": {"Sc": 15.3, "Hf": 17.1, "Fe": 17.6}}, "structure": {"cell": {"a": 3.141, "c": 17.333}, "sites": [["Sc", "1a", 0, 0, 0], ["Hf", "1d", 0.5, 0.5, 0.5], ["Hf", "2h", 0.5, 0.5, 0.1399], ["Hf", "2h", 0.5, 0.5, 0.3192], ["Fe", "2g", 0, 0, 0.2273], ["Fe", "2g", 0, 0, 0.4103]], "relaxed_in": "r²SCAN", "starting_structure": "a calculated one from the Alexandria database"}, "ground_state": {"method": "r²SCAN", "program": "our DFT code", "energy_above_hull_meV_per_atom": 90, "magnetic_order": "ferromagnetic", "kind_of_order_is_decided_in_this_method": false}, "notes_on_the_results": {"notes": ["The remaining notes are on the crystal's structure and ground state.", "The magnetic order is undecided, since the lowest states are too close to rank with confidence."]}, "run_times": {"this_property": ["Our DFT code, r²SCAN single point with Bader charges (10 atoms, 484 k-points, spin-polarised): 6.5 min on 4 vCPUs (Intel Xeon)."]}}